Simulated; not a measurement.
{"formula": "C15H6BrNO3", "space_group": "P-1", "property": "effective masses", "method": {"name": "r²SCAN+rVV10 without spin–orbit coupling or phonons, as the bare bands' conductivity masses, averaged over each edge's carriers at 300 K", "program": "The DFT code and BoltzTraP2 26.3.1", "known_error": "We have no test on crystals of molecules or on bands as narrow as its electrons', whose masses depend strongly on the functional, and whose real carriers often hop as small polarons."}, "notes": ["A carrier's mass is the harmonic mean over directions.", "The distance to the next band is the least at one k-point, among the states within 0.1 eV of the edge.", "Values are capped at 50 mₑ. A heavier mass is only rough, and the interpolation's noise can make it far too light.", "Coordinates of k are in the reciprocal axes of the conventional cell."], "caution": "The crystal's structure or ground state is in some doubt; see the notes after the results.", "structure": {"cell": {"a": 5.694, "b": 8.803, "c": 12.822, "alpha": 69.47, "beta": 77.56, "gamma": 78.84}, "sites": [["C", "2i", 0.0351, 0.2481, 0.3324], ["C", "2i", 0.0578, 0.268, 0.1372], ["C", "2i", 0.0824, 0.2895, 0.9337], ["C", "2i", 0.0952, 0.7716, 0.2317], ["C", "2i", 0.1053, 0.3127, 0.7394], ["C", "2i", 0.1165, 0.7981, 0.0364], ["C", "2i", 0.1338, 0.8263, 0.8311], ["C", "2i", 0.1456, 0.3066, 0.219], ["C", "2i", 0.1498, 0.8469, 0.6357], ["C", "2i", 0.1694, 0.3296, 0.0192], ["C", "2i", 0.1941, 0.3439, 0.8214], ["C", "2i", 0.2052, 0.8278, 0.1197], ["C", "2i", 0.2335, 0.8591, 0.9178], ["C", "2i", 0.2351, 0.8856, 0.7172], ["C", "2i", 0.4218, 0.9882, 0.6767], ["H", "2i", 0.1656, 0.7949, 0.296], ["H", "2i", 0.1928, 0.3549, 0.6524], ["H", "2i", 0.231, 0.8911, 0.5477], ["H", "2i", 0.3482, 0.4109, 0.8], ["H", "2i", 0.3588, 0.8956, 0.0961], ["H", "2i", 0.3737, 0.4277, 0.1087], ["O", "2i", 0.3254, 0.3945, 0.1929], ["O", "2i", 0.3322, 0.4186, 0.9911], ["O", "2i", 0.4097, 0.9334, 0.8905], ["N", "2i", 0.4319, 0.9249, 0.3685], ["Br", "2i", 0.1528, 0.2968, 0.4418]], "relaxed_in": "r²SCAN+rVV10", "starting_structure": "a measured one from the Crystallography Open Database"}, "values": {"electron_mass_mₑ": 3.1, "electron_masses_by_direction_mₑ": {"at 2° from a": 1.4, "at 13° from b": 4.1, "normal to the ab plane": "over 50"}, "electron_density_of_states_mass_mₑ": 3.8, "effective_density_of_conduction_states_at_300_K_per_cm3": 1.9e+20, "conduction_bottom_at": "zone-boundary point k = (0.5, 0.5, 0)", "distance_to_the_next_conduction_band_eV": 0.14, "hole_mass_mₑ": 2.7, "hole_masses_by_direction_mₑ": {"at 6° from a": 1.3, "at 12° from the normal to the ac plane": 4.4, "at 8° from the normal to the ab plane": 9.1}, "hole_density_of_states_mass_mₑ": 3.4, "effective_density_of_valence_states_at_300_K_per_cm3": 1.6e+20, "valence_top_at": "Γ", "distance_to_the_next_valence_band_eV": 0.02}, "ground_state": {"method": "r²SCAN+rVV10", "program": "dft", "energy_above_hull_meV_per_atom": 308, "magnetic_order": "none"}, "notes_on_the_results": {"notes": ["Electrons, whose edge lies at the zone-boundary point k = (0.5, 0.5, 0): 1.41 mₑ at 2° from a, 4.06 at 13° from b and 130 normal to the ab plane, with a harmonic mean of 3.12. Their density-of-states mass, with all bands and valleys, is 3.80 mₑ. At the edge's own wavevector, the next band lies 0.37 eV higher. Among the states within 0.1 eV of the edge, that vertical distance falls to about 0.14 eV.", "The remaining notes are on the crystal's structure and ground state.", "In our tests on crystals of molecules, so narrow a gap in r²SCAN+rVV10 was typically 25 to 40% narrower than HSE06's, which may itself be too narrow."]}, "run_times": {"this_property": ["r²SCAN+rVV10 single point with band energies, 6 runs (52 atoms, 24 k-points): from 13 s (bands at 1 k-point) to 72 s (bands at 296 k-points) on 16 vCPUs, summing to 3.4 min.", "BoltzTraP2, band interpolation and Boltzmann transport (52 atoms, 4 bands, 404 irreducible k-points): 4 s on 4 vCPUs (AMD EPYC).", "Together these used 54 vCPU-minutes."]}}